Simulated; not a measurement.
{"formula": "Sr3VTiO7", "space_group": "I4/mmm", "property": "random alloy", "of": {"alloy": "Sr3(V1-xTix)2O7", "x": 0.5}, "method": {"name": "r²SCAN+U (U = 1.4 eV on Ti and 1 eV on V) on a special quasirandom cell of 96 atoms, at 0 K and without the entropy of mixing; the gap is HSE06's without spin–orbit coupling, from that cell's highest filled level to its lowest empty one", "program": "The DFT code, and icet 4.0 for the arrangement", "known_error": "In our tests on seven magnetic oxides of Ti or V, HSE06's gap was 0.9 to 2.2 eV wider than the measured one."}, "notes": ["The gap is that of one small arrangement, whose outermost levels may lie on a few atoms, so it can differ in a larger cell.", "In our tests two codes' mixing energies differed by up to 1.3 meV per atom, which here would be 0.03 eV in the interaction parameter.", "HSE06 can hold up the moments of an open d shell, and open a false gap in a compound that is really a metal, or make a real gap far too wide.", "r²SCAN+U can choose the wrong magnetic order for an end member, or give one to a crystal that really has none.", "The distances are means over each shared site's 6 nearest atoms.", "The formation energy is relative to fcc Sr (ferromagnetic in r²SCAN, unlike the real metal; the moments lower that metal by about 8 meV per Sr atom), Ti's fitted energy, V's fitted energy and O₂'s fitted energy."], "caution": "Some of these results are doubtful; see the notes after them.", "values": {"band_gap_eV": 2.36, "mixing_energy_meV_per_atom": -3.5, "interaction_parameter_eV_per_shared_site": -0.085, "formation_energy_eV_per_atom": -3.2, "net_spin_moment_μB_per_atom": 0.0, "mean_sizes_of_spin_moments_in_atomic_spheres_μB": {"V": 0.75}, "density_g_per_cm3": 5.13, "volume_Å3_per_atom": 12.77, "volume_above_vegards_law_percent": 0.0, "mean_nearest_neighbour_distances_Å": {"V–O": 1.94, "Ti–O": 1.96}}, "structure": {"cell": {"a": 3.91, "c": 20.053}, "sites": [["Sr", "2a", 0, 0, 0], ["Sr", "4e", 0, 0, 0.1824], [{"V": 0.5, "Ti": 0.5}, "4e", 0, 0, 0.4024], ["O", "2b", 0, 0, 0.5], ["O", "4e", 0, 0, 0.3073], ["O", "8g", 0, 0.5, 0.0957]], "relaxed_in": "r²SCAN+U", "starting_structure": "one between the relaxed Sr3V2O7 and Sr3Ti2O7, both begun in the structure of Sr3V2O7, which is a measured one from the Crystallography Open Database"}, "ground_state": {"method": "r²SCAN+U", "program": "dft", "energy_above_hull_meV_per_atom": 1}, "notes_on_the_results": {"notes": ["Those differ slightly, which adds to the error of any difference between the runs, and can by itself fail a check.", "Among measured and predicted phases the hull is of Sr16V12O39 (P1), Sr3Ti2O7 (I4/mmm), Sr2TiO4 (I4/mmm) and Sr3V2O8 (R-3m), and lies 5 meV per atom below the end members in this structure, from which the mixing energy is taken.", "The cell's spins were started in the antiferromagnetic order that was found for Sr3V2O7, with its ions' orbitals filled as in the end members. No other start was tried, so a lower state may exist, and a real alloy's spins may be disordered. The mixing energy is taken from each end member's own lowest state, which for Sr3Ti2O7 has no moments.", "A U can give moments to a compound with one d electron that really has none, as it does the metal SrVO₃, and VO₂, whose ions really pair. An end member here has similarly small moments, so the alloy's values may share that doubt.", "The structure is the supercell's average, in Sr3V2O7's symmetry, and the atoms lie up to 0.10 Å from its sites. A learned potential took the relaxation's first steps, and DFT finished it."]}, "run_times": {"this_property": ["The learned potential PET-OMat, first guess at the structure, which DFT may not use (12 atoms): 11 s on 4 vCPUs (AMD EPYC).", "r²SCAN+U single point, 20 runs: from 7 s (12 atoms, 243 k-points, light settings) to 2.6 min (24 atoms, 160 k-points, spin-polarised) on 4 vCPUs, summing to 13 min.", "r²SCAN+U single point, 3 runs (24 atoms, 100 k-points, spin-polarised, light settings): 7 to 10 s each on 16 vCPUs (AMD EPYC), summing to 25 s.", "r²SCAN+U search for the lowest filling of the orbitals, 5 runs (spin-polarised, light settings): from 14 s to 29 min (both of those: 24 atoms, 15 k-points) on 4 vCPUs, summing to 53 min.", "r²SCAN+U relaxation, 2 runs (spin-polarised): 48 s (12 atoms, 256 k-points, 14 steps) and 75 s (24 atoms, 64 k-points, 7 steps) on 4 vCPUs.", "r²SCAN+U relaxation, 5 runs (24 atoms, spin-polarised): from 24 s (64 k-points, 3 steps) to 91 s (128 k-points, 2 steps) on 16 vCPUs, summing to 4.8 min.", "r²SCAN+U single point, 2 runs (spin-polarised): 46 s (12 atoms, 243 k-points, light settings) and 56 s (24 atoms, 36 k-points) on 4 vCPUs (Intel Xeon).", "r²SCAN+U single point (24 atoms, 100 k-points, spin-polarised, light settings): 18 s on 16 vCPUs (AMD EPYC).", "r²SCAN+U single point with band energies, 2 runs (24 atoms, 189 k-points, spin-polarised): 38 s (bands at 12 k-points) and 97 s (bands at 100 k-points) on 4 vCPUs (Intel Xeon 6975P-C).", "The learned potential PET-MAD, first guess at the structure, which DFT may not use (12 atoms): 14 s on 4 vCPUs (AMD EPYC).", "r²SCAN+U single point, 2 runs (12 atoms): 8 s (64 k-points, spin-polarised) and 10 s (256 k-points) on 4 vCPUs (AMD EPYC).", "r²SCAN+U single point (96 atoms, 48 k-points, spin-polarised): 13 min on 16 vCPUs (AMD EPYC).", "r²SCAN+U relaxation (12 atoms, 64 k-points, 5 steps): 10 s on 4 vCPUs (AMD EPYC).", "r²SCAN+U relaxation (96 atoms, 18 k-points, spin-polarised, 7 steps): 13 min on 16 vCPUs (AMD EPYC).", "r²SCAN+U single point with band energies, 2 runs (12 atoms, 256 k-points): 12 s (bands at 20 k-points) and 13 s (bands at 56 k-points) on 4 vCPUs (AMD EPYC).", "r²SCAN+U single point with band energies, 2 runs (96 atoms, 48 k-points, spin-polarised): 21 min (bands at 58 k-points) and 21 min (bands at 106 k-points) on 16 vCPUs (AMD EPYC).", "The learned potential PET-OMat, relaxations of the shaken end members, with the choice of their supercell (96 atoms): 1.8 min on 4 vCPUs (AMD EPYC).", "icet and the learned potential PET-OMat, search for a special quasirandom structure, and its relaxation to start DFT from (96 atoms): 96 s on 4 vCPUs (AMD EPYC).", "r²SCAN+U relaxation, unconverged, 2 runs (96 atoms, 18 k-points, spin-polarised): 15 min (7 steps) and 15 min (6 steps) on 16 vCPUs (AMD EPYC).", "HSE06 single point with band energies (96 atoms, 8 k-points, bands at 3 k-points, spin-polarised): 6.8 h on 32 vCPUs (AMD EPYC).", "PBEsol+U single point, 2 runs (96 atoms, 4 k-points, spin-polarised): 36 to 40 s each on 16 vCPUs (AMD EPYC).", "PBEsol+U search for the lowest filling of the orbitals (96 atoms, 4 k-points, spin-polarised, light settings): 16 min on 16 vCPUs (AMD EPYC).", "HSE06 single point with band energies (96 atoms, 8 k-points, bands at 3 k-points, spin-polarised): 8.7 min on 32 vCPUs (AMD EPYC).", "Together these used 261 vCPU-hours.", "Its runs, timed or not, include those on its pure end members."]}}